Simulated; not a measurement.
{"material": "amorphous SiO₂/largely crystalline HfO₂ with an oxide layer of 50% Al and 50% Sc", "family": "dipole layers between amorphous silica and largely crystalline hafnia", "design": {"dopant": "Sc", "codopant": "Al", "share": 50}, "added_cations_1e14_per_cm2": {"Al": 3.63, "Sc": 3.63}, "method": "Learned potentials made this structure. NEP89 quenched the two films, and PET-MAD relaxed them, and then, with every mass set to 25 u, melted the middle of the stack at 5000 K, held it at 3200 K for 4.5 ps, cooled it to 1400 K in 9 ps and then to 100 K, and relaxed it. r²SCAN at 500 eV (PAW, Γ point, dipole correction) then relaxed it for up to 12 steps, towards 0.12 eV/Å. Atoms tagged 0 stayed where the potentials put them, and those tagged 2 moved as one body. The undoped stacks' and crystalline oxides' values were calculated beforehand in the DFT code, with the same PAW files. A threshold shift is the vacuum step of a blank, which is the same stack with a layer of HfO₂, less this stack's.", "check_against_measurements": "This method missed its check: for six elements, differences between mean shifts were 0.32 V off, where 0.25 was allowed and predicting no change gives 0.44. That supports a large change's direction, and not its size. The other quantities are unchecked. Measured with Al alone, in other stacks: +40 mV for each 10¹⁴/cm² (Suarez-Segovia et al., IEEE Electron Device Letters), and +0.12 V for 0.56 nm of its oxide (Zheng et al., IEEE Transactions on Electron Devices, 2022). Measured with Sc alone, in other stacks: −0.05 V for a whole film of its oxide, with fixed charge taken out (Adachi et al., ECS Transactions 11(4), 157, 2007).", "limits": "There is no silicon channel, gate metal or fixed charge, and the layer was put at the interface by hand. The potentials have no explicit long-range electrostatics. PET-MAD's energies favour large dipoles more than r²SCAN's do, so it probably exaggerates differences between layers. The slab's free faces can set its gap. The melt's height is fixed by an assumed volume for each oxide, which the added thickness mostly repeats.", "note": "This is one small glass. Its step scatters from glass to glass by 0.6 to 1.2 V, depending on the layer, so only the mean of many is a prediction. A state's shares are as the DFT code divides it among the atoms, and another division would give other shares.", "zero_of_the_shifts": "The blank only adds HfO₂ to HfO₂, which should shift nothing, yet its vacuum step lies 0.26 ± 0.05 V from that of the stack with no layer, for an unknown cause. So the zero of these shifts is unsure by about that much, and those from the blank were mostly more negative than the measured ones. This layer's mean shift is negative from the blank and positive from the stack with no layer, so the calculation doesn't show which way it moves a threshold.", "threshold_shift_of_all_cells_V": {"mean": -0.108, "standard_error": 0.071, "cells": 127, "mean_from_the_stack_with_no_layer": 0.156}, "r2SCAN": {"vacuum_step_hafnia_less_silica_eV": -0.961, "slab_gap_eV": 4.397, "highest_filled_state_shares": {"Si": 0.0, "O": 0.95, "Hf": 0.05, "Al": 0.0, "Sc": 0.0}, "lowest_empty_state_shares": {"Si": 0.01, "O": 0.31, "Hf": 0.22, "Al": 0.01, "Sc": 0.46}, "threshold_shift_V": -0.952, "largest_force_left_eV_per_angstrom": 0.261, "dopants": {"Al": {"effective_coordination_number": 4.34, "oxygen_bond_angstrom": 1.814, "share_of_its_oxygens_on_Si": 0.38, "share_of_its_oxygens_on_Hf": 0.56}, "Sc": {"effective_coordination_number": 4.42, "oxygen_bond_angstrom": 2.076, "share_of_its_oxygens_on_Si": 0.78, "share_of_its_oxygens_on_Hf": 0.39}}, "Si_O_Si_bridges": 39, "oxygens_on_one_Si": 20, "O_O_bonds": 0}, "structure_from_the_learned_potentials": {"cell_angstrom": [10.5, 10.5, 29.0], "elements": "Si Si O O O O Si Si O Si Si Si O O Si O O O O O Si Si Si O Si Si O O Si Si O Si O O O O O Si Si O O O O O O O O O O O Si O Si O O O Si O O O Si O O O O O O O O Si Si O O O O O O O O Hf Hf O Hf Hf O O Hf O O Hf Hf O O O Hf O O O O O O O Hf O O Hf Hf Hf Hf O O Hf Hf O O O Hf Hf O O O O O O Hf O O Hf Hf O O O O Hf O O Hf O O O Hf O Hf O O Al Sc O Al O O Sc O Al O O Al O Sc O O O Sc O", "tags": "01010001011101111101010101100000111011110001101110110101101000011001101012222211222222211221121212121111111222211221222111212212121221111122111111111111111111111111", "positions_angstrom": [[0.085, 1.847, 6.485], [0.917, 7.965, 9.416], [5.733, 1.923, 9.148], [10.109, 3.532, 10.08], [9.48, 2.924, 5.854], [9.494, 8.159, 6.425], [8.336, 3.964, 6.481], [10.442, 1.406, 15.573], [6.788, 7.422, 6.195], [3.834, 2.941, 11.755], [6.932, 1.958, 10.19], [5.798, 0.551, 12.466], [6.843, 3.628, 5.906], [5.429, 4.577, 17.474], [4.522, 8.222, 11.629], [4.194, 4.396, 12.402], [5.416, 7.347, 12.652], [4.863, 1.859, 12.31], [8.656, 5.58, 6.376], [3.597, 4.125, 14.896], [0.212, 9.227, 6.776], [10.322, 3.493, 11.666], [4.4, 2.756, 8.753], [8.799, 3.526, 12.319], [8.275, 7.118, 6.857], [8.801, 6.779, 9.853], [0.706, 8.658, 10.883], [4.267, 8.167, 5.414], [3.259, 9.254, 6.164], [3.869, 7.798, 8.532], [1.657, 8.867, 6.053], [5.261, 3.991, 6.167], [8.313, 9.553, 19.863], [8.174, 5.484, 10.592], [10.412, 7.893, 13.209], [4.216, 2.88, 5.542], [5.027, 9.764, 11.947], [1.408, 1.47, 13.342], [2.775, 7.682, 16.101], [3.661, 3.1, 10.152], [1.594, 2.156, 5.936], [10.28, 0.24, 6.289], [2.362, 7.375, 8.96], [4.655, 7.964, 9.986], [10.278, 2.843, 16.564], [8.092, 7.309, 8.477], [8.364, 1.6, 9.551], [6.652, 0.619, 13.841], [6.723, 3.439, 10.781], [3.715, 9.208, 7.734], [7.56, 4.466, 11.712], [8.677, 7.874, 11.021], [5.203, 6.975, 6.093], [6.723, 4.909, 12.96], [8.313, 3.641, 8.061], [0.123, 0.351, 16.821], [9.86, 8.601, 11.834], [0.012, 2.103, 8.087], [10.378, 6.694, 9.405], [4.516, 6.73, 7.533], [3.172, 1.799, 6.213], [5.078, 5.465, 5.467], [3.427, 1.845, 7.824], [6.51, 8.422, 15.253], [7.584, 2.874, 17.042], [3.462, 0.288, 5.657], [4.916, 3.97, 7.779], [2.434, 0.247, 13.065], [7.011, 0.894, 11.414], [9.313, 2.744, 8.955], [7.713, 7.816, 16.071], [0.502, 9.185, 8.395], [0.944, 5.455, 14.514], [4.356, 4.35, 21.773], [1.879, 2.595, 23.531], [4.688, 6.1, 23.585], [9.938, 2.593, 23.586], [1.879, 6.098, 23.532], [5.457, 0.386, 16.676], [7.0, 4.677, 16.223], [3.245, 9.597, 22.058], [7.128, 9.599, 23.53], [5.833, 7.846, 23.16], [0.581, 4.342, 23.161], [4.355, 0.848, 21.774], [1.828, 7.848, 21.573], [0.58, 7.844, 23.16], [2.953, 8.438, 17.56], [5.724, 2.354, 19.369], [0.584, 0.843, 23.161], [8.496, 9.596, 22.058], [8.142, 6.341, 15.432], [7.483, 7.651, 17.667], [9.608, 0.844, 21.773], [1.86, 4.206, 19.432], [7.078, 7.844, 21.573], [2.965, 0.91, 17.886], [1.879, 9.595, 23.531], [0.58, 9.857, 19.313], [7.13, 6.099, 23.532], [5.488, 5.797, 15.112], [3.072, 9.578, 19.899], [6.452, 4.202, 19.397], [8.062, 4.908, 18.087], [2.974, 2.634, 20.033], [1.749, 8.029, 19.426], [10.242, 6.929, 15.093], [3.244, 6.099, 22.058], [5.83, 0.846, 23.16], [4.687, 9.596, 23.585], [7.126, 2.595, 23.53], [4.236, 10.012, 17.932], [9.565, 9.598, 17.983], [9.938, 6.094, 23.583], [1.828, 4.346, 21.575], [3.783, 8.175, 14.927], [8.495, 2.593, 22.059], [8.495, 6.094, 22.058], [4.685, 2.6, 23.586], [8.019, 0.47, 17.708], [1.201, 2.433, 14.751], [2.568, 3.978, 17.556], [9.606, 4.342, 21.774], [10.292, 5.762, 16.76], [3.245, 2.599, 22.058], [7.078, 0.846, 21.574], [10.44, 4.752, 19.058], [5.83, 4.348, 23.162], [9.347, 3.158, 18.307], [7.075, 4.348, 21.575], [8.431, 6.458, 19.953], [1.828, 0.849, 21.573], [9.606, 7.845, 21.771], [6.814, 7.685, 19.572], [8.824, 1.474, 15.05], [2.518, 6.148, 19.776], [6.968, 0.769, 19.427], [9.158, 8.582, 16.055], [4.356, 7.848, 21.772], [9.938, 9.594, 23.585], [1.827, 0.954, 19.465], [0.5, 2.386, 19.208], [6.9, 1.412, 15.807], [5.743, 9.582, 19.25], [6.217, 3.231, 14.975], [5.262, 4.414, 13.906], [8.819, 1.088, 13.039], [5.718, 6.06, 19.69], [5.348, 7.444, 14.383], [8.205, 2.586, 19.874], [2.442, 2.666, 12.548], [2.285, 4.617, 13.3], [2.886, 6.155, 16.468], [3.901, 4.728, 16.555], [0.791, 4.668, 12.035], [0.162, 1.973, 12.251], [9.477, 6.133, 18.466], [3.001, 8.009, 12.133], [1.128, 4.288, 16.134], [1.352, 8.127, 15.452], [10.454, 7.653, 18.522], [0.27, 0.42, 14.18], [1.939, 8.928, 13.453], [9.264, 10.017, 12.174]]}, "structure_after_r2SCAN": {"cell_angstrom": [10.5, 10.5, 29.0], "elements": "Si Si O O O O Si Si O Si Si Si O O Si O O O O O Si Si Si O Si Si O O Si Si O Si O O O O O Si Si O O O O O O O O O O O Si O Si O O O Si O O O Si O O O O O O O O Si Si O O O O O O O O Hf Hf O Hf Hf O O Hf O O Hf Hf O O O Hf O O O O O O O Hf O O Hf Hf Hf Hf O O Hf Hf O O O Hf Hf O O O O O O Hf O O Hf Hf O O O O Hf O O Hf O O O Hf O Hf O O Al Sc O Al O O Sc O Al O O Al O Sc O O O Sc O", "tags": "01010001011101111101010101100000111011110001101110110101101000011001101012222211222222211221121212121111111222211221222111212212121221111122111111111111111111111111", "positions_angstrom": [[0.085, 1.847, 6.485], [0.938, 7.985, 9.405], [5.733, 1.923, 9.148], [10.085, 3.679, 9.985], [9.48, 2.924, 5.854], [9.494, 8.159, 6.425], [8.336, 3.964, 6.481], [10.476, 1.839, 15.427], [6.788, 7.422, 6.195], [3.84, 3.179, 11.744], [6.916, 1.974, 10.211], [5.701, 0.703, 12.474], [6.843, 3.628, 5.906], [5.5, 5.21, 17.319], [4.531, 8.319, 11.632], [4.287, 4.681, 12.222], [5.599, 7.644, 12.625], [4.812, 2.046, 12.312], [8.656, 5.58, 6.376], [3.459, 4.833, 14.71], [0.212, 9.227, 6.776], [10.361, 3.787, 11.555], [4.4, 2.756, 8.753], [8.892, 3.822, 12.314], [8.275, 7.118, 6.857], [8.822, 6.858, 9.849], [0.826, 8.722, 10.859], [4.267, 8.167, 5.414], [3.259, 9.254, 6.164], [3.869, 7.798, 8.532], [1.657, 8.867, 6.053], [5.261, 3.991, 6.167], [8.37, 10.392, 19.687], [8.116, 5.589, 10.521], [10.483, 8.211, 13.156], [4.216, 2.88, 5.542], [4.79, 9.93, 12.017], [1.456, 1.801, 13.197], [2.924, 8.426, 15.982], [3.669, 3.188, 10.125], [1.594, 2.156, 5.936], [10.28, 0.24, 6.289], [2.362, 7.375, 8.96], [4.626, 8.044, 9.998], [10.386, 3.323, 16.335], [8.092, 7.309, 8.477], [8.386, 1.639, 9.636], [6.644, 0.905, 13.792], [6.787, 3.444, 10.865], [3.715, 9.208, 7.734], [7.572, 4.607, 11.691], [8.758, 7.983, 11.001], [5.203, 6.975, 6.093], [6.764, 5.171, 12.907], [8.313, 3.641, 8.061], [0.181, 0.836, 16.686], [9.926, 8.804, 11.745], [0.012, 2.103, 8.087], [10.392, 6.735, 9.409], [4.516, 6.73, 7.533], [3.172, 1.799, 6.213], [5.078, 5.465, 5.467], [3.427, 1.845, 7.824], [6.486, 8.917, 15.27], [7.781, 3.547, 16.749], [3.462, 0.288, 5.657], [4.916, 3.97, 7.779], [2.369, 0.521, 12.801], [6.866, 0.831, 11.337], [9.313, 2.744, 8.955], [7.835, 8.439, 15.926], [0.502, 9.185, 8.395], [1.05, 5.926, 14.302], [4.402, 5.215, 21.561], [1.925, 3.46, 23.319], [4.734, 6.965, 23.372], [9.984, 3.458, 23.373], [1.926, 6.962, 23.319], [5.421, 1.092, 16.487], [7.025, 5.25, 16.027], [3.292, 10.462, 21.846], [7.174, 10.463, 23.317], [5.879, 8.711, 22.947], [0.628, 5.207, 22.948], [4.402, 1.713, 21.562], [1.874, 8.712, 21.36], [0.627, 8.708, 22.947], [2.951, 9.36, 17.336], [5.791, 3.136, 19.157], [0.63, 1.708, 22.948], [8.542, 10.461, 21.845], [8.176, 6.924, 15.341], [7.818, 8.485, 17.57], [9.654, 1.709, 21.561], [1.896, 5.068, 19.203], [7.124, 8.708, 21.36], [2.925, 1.772, 17.7], [1.925, 10.46, 23.319], [0.576, 10.58, 19.174], [7.176, 6.963, 23.32], [5.458, 6.276, 14.963], [3.103, 10.432, 19.701], [6.511, 5.007, 19.219], [8.033, 5.686, 17.897], [2.968, 3.471, 19.824], [1.804, 8.853, 19.214], [10.347, 7.34, 15.086], [3.291, 6.964, 21.846], [5.877, 1.711, 22.948], [4.734, 10.461, 23.372], [7.172, 3.46, 23.317], [4.218, 10.89, 17.821], [9.544, 10.206, 17.833], [9.985, 6.959, 23.37], [1.874, 5.211, 21.362], [3.843, 8.846, 14.697], [8.541, 3.458, 21.847], [8.542, 6.959, 21.845], [4.732, 3.464, 23.374], [7.988, 1.093, 17.439], [1.348, 2.641, 14.675], [2.6, 4.766, 17.314], [9.652, 5.207, 21.562], [10.306, 6.043, 16.601], [3.292, 3.463, 21.845], [7.124, 1.71, 21.361], [10.461, 5.602, 19.017], [5.877, 5.212, 22.949], [9.477, 4.048, 17.976], [7.122, 5.212, 21.363], [8.454, 7.287, 19.777], [1.874, 1.713, 21.361], [9.653, 8.71, 21.558], [6.821, 8.532, 19.379], [8.874, 1.949, 14.865], [2.593, 6.993, 19.588], [7.07, 1.606, 19.202], [9.263, 9.17, 15.737], [4.403, 8.713, 21.559], [9.984, 10.458, 23.372], [1.779, 1.776, 19.269], [0.53, 3.232, 18.956], [6.951, 1.978, 15.645], [5.805, 10.408, 19.064], [6.079, 3.71, 14.913], [5.219, 4.856, 13.783], [8.947, 1.277, 12.943], [5.766, 6.906, 19.429], [5.383, 7.953, 14.329], [8.294, 3.434, 19.58], [2.457, 3.088, 12.558], [2.373, 5.483, 12.862], [3.33, 7.034, 16.543], [4.005, 5.471, 16.35], [0.812, 5.025, 11.798], [0.233, 2.286, 12.122], [9.47, 6.894, 18.338], [3.059, 7.782, 12.216], [1.408, 4.522, 15.716], [1.457, 8.574, 15.304], [10.566, 8.325, 18.208], [0.24, 0.78, 14.03], [1.998, 9.19, 13.282], [9.39, 10.268, 11.916]]}, "run_times": ["melt and quench of 2 cells with the learned potential PET-MAD, 64 runs (164 atoms): 2,060 to 5,225 s each on 4 vCPUs (AMD EPYC, Intel Xeon).", "r²SCAN relaxation, 128 runs (164 atoms): 98 to 963 s each on 16 vCPUs (AMD EPYC, Intel Xeon).", "HSE06 single point, 4 runs (164 atoms): 377 to 1,376 s each on 16 vCPUs (AMD EPYC, Intel Xeon)."]}